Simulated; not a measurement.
{"formula": "AgIrF6", "space_group": "C2/m", "property": "magnetic ordering temperature, exchange couplings and magnons", "method": {"name": "r²SCAN fit to collinear orders' energies, with a classical Monte Carlo", "program": "The DFT code and UppASD 6.0.2", "known_error": "On insulators in our tests, it came within a quarter of the measured ordering temperature for 8 of 17, and was mostly too high."}, "notes": ["The couplings are from the energies of collinear orders, with the relaxed crystal held. 26 runs were made, in cells of up to 32 atoms. The k-meshes have 36 to 90 points.", "The magnons are from linear spin-wave theory without anisotropy.", "The Curie–Weiss temperature is much rougher than an ordering temperature, and can have the wrong sign where couplings compete.", "A coupling's neighbours are the number of such pairs that an atom of its first site has, on average.", "With the same couplings, quantum spins S would have mean-field and Curie–Weiss temperatures (S + 1)/S times as large as these classical ones.", "The values leave out spin–orbit coupling.", "The remaining notes are on the crystal's structure and ground state.", "The magnetic orders were compared without spin–orbit coupling, which is strong on Ir, and can change which is lowest.", "r²SCAN can choose the wrong magnetic order, or give one to a crystal that really has none."], "caution": "The crystal's structure or ground state is in some doubt; see the notes after the results.", "structure": {"cell": {"a": 8.122, "b": 6.071, "c": 5.397, "beta": 115.39}, "sites": [["Ag", "2a", 0, 0, 0], ["Ir", "2d", 0, 0.5, 0.5], ["F", "4i", 0.2642, 0, 0.4788], ["F", "8j", 0.0803, 0.2794, 0.7806]], "relaxed_in": "r²SCAN", "starting_structure": "a calculated one from the Alexandria database"}, "values": {"neel_temperature_K": 20, "mean_field_temperature_K": 25, "curie_weiss_temperature_K": -4.0, "model_keeps_the_order": true, "magnon_bandwidth_meV": 8.4, "fastest_magnon_speed_km_per_s": 2.8, "slowest_magnon_speed_km_per_s": 1.9, "mean_spins_with_what_they_induce_μB": {"Ir": 2.0}, "chief_couplings": [{"pair": "Ir–Ir", "distance_Å": 5.07, "neighbours": 4, "spins": "opposed", "J_meV": -0.81}, {"pair": "Ir–Ir", "distance_Å": 5.4, "neighbours": 2, "spins": "opposed", "J_meV": 0.2}, {"pair": "Ir–Ir", "distance_Å": 6.0, "neighbours": 4, "spins": "parallel", "J_meV": 0.59}, {"pair": "Ir–Ir", "distance_Å": 6.07, "neighbours": 2, "spins": "parallel", "J_meV": 0.15}, {"pair": "Ir–Ir", "distance_Å": 7.58, "neighbours": 2, "spins": "opposed", "J_meV": -0.11}, {"pair": "Ir–Ir", "distance_Å": 8.12, "neighbours": 4, "spins": "opposed", "J_meV": -0.16}]}, "ground_state": {"method": "r²SCAN", "program": "dft", "energy_above_hull_meV_per_atom": 12, "magnetic_order": "antiferromagnetic"}, "notes_on_the_results": {"notes": ["They are fitted to E = −Σ J e·e over pairs of unit vectors, so a positive J favours parallel spins. There are 7 couplings, out to 8.1 Å, which take in those of longer bonds. Of the couplings, 1 is too small to tell from none, and taken as none. The fit misses the energies by 0.04 meV per spin, where those energies span 5.6 meV per spin.", "All of one atom's couplings add up to: Ir +6.35 meV. In such a sum each counts as positive where it favours this order. In the model, parallel spins lie 3.7 meV per spin above this order, with the structure held.", "In the model this order is stable against every small turn, so no spiral, canting or other order lies lower.", "The remaining notes are on the crystal's structure and ground state.", "The crystal lies 12 meV per atom above another structure of this formula, one from OQMD in space group R-3.", "Without a U, the gap in r²SCAN of a compound with moments on an open d shell can be several times too narrow."]}, "run_times": {"this_property": ["r²SCAN single point, 26 runs (spin-polarised): from 7 s (16 atoms, 72 k-points) to 37 s (32 atoms, 40 k-points) on 16 vCPUs (AMD EPYC), summing to 7.2 min.", "UppASD, classical Heisenberg Monte Carlo temperature scan with the model's ground state and spin waves (2 spins and 18 couplings per cell, supercells of some thousands of spins): 30 s on 16 vCPUs (AMD EPYC).", "Together these used 2.0 vCPU-hours."]}}